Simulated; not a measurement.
{"material": "LaMg4Cu", "space_group": "P-62m (189)", "method": "Plane-wave PAW DFT in our DFT code, on a perfect, fully ordered crystal, which may really be disordered, or stable only at another pressure or temperature. The main method, r²SCAN, relaxed it at 0 K within its space group, and searched its primitive cell for a lower electronic or magnetic state. Its Fermi surface is in r²SCAN, PBEsol, LAK (the meta-GGA of Lebeda, Aschebrock and Kümmel), HSE06 and r²SCAN with spin–orbit coupling, all from that structure and any moments, with no further search. Spin–orbit coupling is left out unless it's named. The interpolated bands were cut into sheets at a row of energies, for a thermal mean at 295 K, and Chambers's formula was summed over the electrons' semiclassical orbits on them, without magnetic breakdown. Except in any section on phonons, the scattering isn't calculated. Every state is assumed to have either the same mean free path λ or the same relaxation time, whose size then cancels from the weak-field Hall coefficient. In r²SCAN, PBEsol, LAK, HSE06 and r²SCAN with spin–orbit coupling the sheets are the program's coarser ones, since the run with the usual ones failed. The Hall tensors for assumed scattering in r²SCAN, PBEsol, LAK, HSE06 and r²SCAN with spin–orbit coupling, at 295 K, and any bands' parts of them, come instead from further runs, in which our own code summed the weak-field limit of Chambers's formula over the sheets' triangles, with no orbits. Those sheets were cut at the usual accuracy, though in PBEsol, LAK, HSE06 and r²SCAN with spin–orbit coupling without the program's optional refinement.", "definitions": "The Hall tensor R is that of E = (R B) × J, and is negative for electrons. Its mean is a third of its trace. The Hall density is 1/|eR|, from that mean, and counts the carriers only for a single round pocket. ρλ is the resistivity times an equal path, and its mean is that of the mean conductivity. The Hall mobility is the size of the mean R over the mean resistivity, so in an anisotropic metal it mixes directions. It's left out where the anisotropy is extreme, or puts it above the mobility for every choice of axes. The ballistic conductance is per area of the named plane. x lies along a, y in the plane of a and b, and z at right angles to both.", "tests": "Our tests, as shares of a Hall tensor's largest component (or of 0.5e-10 m³/C, if that is more), for assumed scattering: in the main method, finer meshes and sheets moved about 4,000 metals' tensors at 0 K by a median 0.3%, about one in 100 by over 10%, and the worst by 56%. Our own sum over the triangles stands in for the orbits where the usual sheets failed, where ρλ differs over tenfold between directions, or where the tensors at 0 and 295 K lie very far apart. In PBEsol, VASP with BoltzTraP2 repeated 131 cells of up to 8 atoms within a median 2.5% for equal paths and 5% for equal times, though a tenth were over about 20% off, and the worst 73%. The finer settings moved the mean transverse magnetoresistance at 100 T nm by a median 0.3% of itself and up to 20%, where it's over 0.001%. HSE06's k-mesh is twice as coarse as the others', and neither it nor the phonons' meshes were tested.", "lab_check": "Our Hall coefficients missed their lab check, which was fixed beforehand for equal paths. In 15 nonmagnetic compounds at room temperature, two of them silicides and none an aluminide, the main method's differed from the measured ones by a median 59%, with one sign wrong, and 5 of 14 elements' signs were wrong too. For equal times the compounds' differed by 57%, with no sign wrong. With the phonons' own scattering they differed by 39%, with no sign wrong, in the 14 that gave a value. Most of the measurements are of films or were read off figures, and three doubtful ones were left out. Other studies of three of our worst misses, which we looked for only afterwards, differ from those used by up to tenfold and lie nearer to ours, so these figures may overstate our errors up to twofold.", "doubts": ["Some of these results are doubtful; see the notes after them."], "with_the_phonons'_scattering": "Its phonons weren't calculated, so its stability is unchecked too.", "Hall_coefficient_at_295_K_for_assumed_scattering_1e-10_m3_C": {"r²SCAN": {"equal_mean_free_paths": {"field along a": 1.53, "field along c": 8.25, "mean": 3.77}, "equal_relaxation_times": {"field along a": 2.71, "field along c": 12.3, "mean": 5.92}}, "PBEsol": {"equal_mean_free_paths": {"field along a": 1.11, "field along c": 8.85, "mean": 3.69}, "equal_relaxation_times": {"field along a": 2.17, "field along c": 12.0, "mean": 5.45}}, "LAK": {"equal_mean_free_paths": {"field along a": 1.56, "field along c": 6.96, "mean": 3.36}, "equal_relaxation_times": {"field along a": 2.79, "field along c": 13.0, "mean": 6.2}}, "HSE06": {"equal_mean_free_paths": {"field along a": 1.49, "field along c": 9.42, "mean": 4.13}, "equal_relaxation_times": {"field along a": 2.61, "field along c": 13.8, "mean": 6.35}}, "r²SCAN with spin–orbit coupling": {"equal_mean_free_paths": {"field along a": 1.19, "field along c": 8.49, "mean": 3.62}, "equal_relaxation_times": {"field along a": 2.63, "field along c": 12.7, "mean": 5.98}}}, "its_mean_for_equal_paths": {"sign": "All 5 methods with a value have it positive, though they share that assumption.", "range_across_methods_1e-10_m3_C": 0.77, "as_percent_of_their_mean_size": 21.0}, "from_that_mean": {"r²SCAN": {"sign": "as of holes", "Hall_density_1e22_per_cm3": 1.65, "Hall_density_per_atom": 0.385, "Hall_mobility_for_each_nm_of_path_cm2_V_s": 1.97}, "PBEsol": {"sign": "as of holes", "Hall_density_1e22_per_cm3": 1.69, "Hall_density_per_atom": 0.393, "Hall_mobility_for_each_nm_of_path_cm2_V_s": 1.95}, "LAK": {"sign": "as of holes", "Hall_density_1e22_per_cm3": 1.86, "Hall_density_per_atom": 0.432, "Hall_mobility_for_each_nm_of_path_cm2_V_s": 1.78}, "HSE06": {"sign": "as of holes", "Hall_density_1e22_per_cm3": 1.51, "Hall_density_per_atom": 0.351, "Hall_mobility_for_each_nm_of_path_cm2_V_s": 2.19}, "r²SCAN with spin–orbit coupling": {"sign": "as of holes", "Hall_density_1e22_per_cm3": 1.72, "Hall_density_per_atom": 0.4, "Hall_mobility_for_each_nm_of_path_cm2_V_s": 1.88}}, "by_band_in_r²SCAN_for_equal_paths": {"about": "The bands near the Fermi level, upwards in energy, but for those with next to no part. Two that a screw axis sticks together on a face of the zone count as one.", "bands": [{"percent_of_the_conductivity": 0.3, "part_of_the_mean_Hall_coefficient_1e-10_m3_C": 0.151}, {"percent_of_the_conductivity": 3.2, "part_of_the_mean_Hall_coefficient_1e-10_m3_C": 1.19}, {"percent_of_the_conductivity": 10.3, "part_of_the_mean_Hall_coefficient_1e-10_m3_C": 1.17}, {"percent_of_the_conductivity": 17.2, "part_of_the_mean_Hall_coefficient_1e-10_m3_C": 2.45}, {"percent_of_the_conductivity": 15.6, "part_of_the_mean_Hall_coefficient_1e-10_m3_C": -0.618}, {"percent_of_the_conductivity": 13.9, "part_of_the_mean_Hall_coefficient_1e-10_m3_C": -0.046}, {"percent_of_the_conductivity": 11.9, "part_of_the_mean_Hall_coefficient_1e-10_m3_C": -0.284}, {"percent_of_the_conductivity": 11.5, "part_of_the_mean_Hall_coefficient_1e-10_m3_C": -0.09}, {"percent_of_the_conductivity": 16.2, "part_of_the_mean_Hall_coefficient_1e-10_m3_C": -0.153}]}, "magnetoresistance": {"about": "The rise of the resistivity in a field, in % and to no finer than 0.001, for equal paths. It depends only on the field times the path. A mean is over fields and currents along x, y and z. These values have no lab check.", "transverse_mean": {"r²SCAN": {"100 T nm": 4.4, "1000 T nm": 90.0}, "PBEsol": {"100 T nm": 4.3, "1000 T nm": 93.0}, "LAK": {"100 T nm": 4.7, "1000 T nm": 93.0}, "HSE06": {"100 T nm": 4.4, "1000 T nm": 87.0}, "r²SCAN with spin–orbit coupling": {"100 T nm": 4.2, "1000 T nm": 89.0}}, "longitudinal_mean": {"r²SCAN": {"100 T nm": 2.4, "1000 T nm": 36.0}, "PBEsol": {"100 T nm": 2.5, "1000 T nm": 37.0}, "LAK": {"100 T nm": 2.6, "1000 T nm": 37.0}, "HSE06": {"100 T nm": 2.5, "1000 T nm": 37.0}, "r²SCAN with spin–orbit coupling": {"100 T nm": 2.3, "1000 T nm": 36.0}}, "in_r²SCAN_at_100_T_nm": {"field along x": {"current along x": 3.5, "current along y": 8.6, "current along z": 1.5}, "field along y": {"current along x": 8.6, "current along y": 3.5, "current along z": 1.5}, "field along z": {"current along x": 3.0, "current along y": 3.0, "current along z": 0.3}}}, "Fermi_surface": {"r²SCAN": {"rho_lambda_1e-16_ohm_m2": {"along a": 36.2, "along c": 9.89, "mean": 19.2}, "mean_speed_1e5_m_s": 4.19, "ballistic_conductance_1e15_S_m2": {"(0001)": 0.579, "(10-10)": 0.248, "(11-20)": 0.251, "(10-11)": 0.539}}, "PBEsol": {"rho_lambda_1e-16_ohm_m2": {"along a": 36.7, "along c": 9.62, "mean": 18.9}, "mean_speed_1e5_m_s": 3.85, "ballistic_conductance_1e15_S_m2": {"(0001)": 0.596, "(10-10)": 0.249, "(11-20)": 0.251, "(10-11)": 0.551}}, "LAK": {"rho_lambda_1e-16_ohm_m2": {"along a": 35.3, "along c": 9.76, "mean": 18.9}, "mean_speed_1e5_m_s": 4.32, "ballistic_conductance_1e15_S_m2": {"(0001)": 0.586, "(10-10)": 0.253, "(11-20)": 0.256, "(10-11)": 0.547}}, "HSE06": {"rho_lambda_1e-16_ohm_m2": {"along a": 36.6, "along c": 9.62, "mean": 18.9}, "mean_speed_1e5_m_s": 4.93, "ballistic_conductance_1e15_S_m2": {"(0001)": 0.594, "(10-10)": 0.248, "(11-20)": 0.251, "(10-11)": 0.551}}, "r²SCAN with spin–orbit coupling": {"rho_lambda_1e-16_ohm_m2": {"along a": 36.6, "along c": 9.9, "mean": 19.3}, "mean_speed_1e5_m_s": 4.17, "ballistic_conductance_1e15_S_m2": {"(0001)": 0.578, "(10-10)": 0.246, "(11-20)": 0.249, "(10-11)": 0.538}}}, "at_0_K": {"Hall_coefficient_1e-10_m3_C": {"r²SCAN": {"equal_mean_free_paths": {"field along a": 1.82, "field along c": 10.2, "mean": 4.61}, "equal_relaxation_times": {"field along a": 2.65, "field along c": 13.1, "mean": 6.13}}}, "largest_change_of_a_component_with_finer_meshes_and_sheets_in_r²SCAN": {"equal_mean_free_paths": {"1e-10_m3_C": 0.02, "percent_of_the_largest_component": 0.2}, "equal_relaxation_times": {"1e-10_m3_C": 0.03, "percent_of_the_largest_component": 0.2}}}, "copper_calculated_likewise": {"Hall_coefficient_at_295_K_1e-10_m3_C": {"with_the_phonons'_scattering": {"r²SCAN": -0.399, "PBEsol": -0.389, "RPBE": -0.477}, "equal_mean_free_paths": {"r²SCAN": -0.357, "PBEsol": -0.358, "LAK": -0.35, "HSE06": -0.375}, "equal_relaxation_times": {"r²SCAN": -0.452, "PBEsol": -0.453, "LAK": -0.444, "HSE06": -0.472}}, "transverse_magnetoresistance_at_100_T_nm_percent": {"r²SCAN": 0.027, "PBEsol": 0.027, "LAK": 0.027, "HSE06": 0.028}}, "structure_in_r²SCAN": {"conventional_cell": {"lengths_A": [10.3, 10.3, 4.5555], "angles_deg": [90.0, 90.0, 120.0]}, "primitive_vectors_A": [[10.3, 0.0, 0.0], [-5.15, 8.9201, 0.0], [0.0, 0.0, 4.5555]], "fractional_sites": [["La", 0.4066, 0.0, 0.0], ["La", 0.0, 0.4066, 0.0], ["La", 0.5934, 0.5934, 0.0], ["Mg", 0.7482, 0.0, 0.0], ["Mg", 0.0, 0.7482, 0.0], ["Mg", 0.2518, 0.2518, 0.0], ["Mg", 0.1645, 0.0, 0.5], ["Mg", 0.0, 0.1645, 0.5], ["Mg", 0.8355, 0.8355, 0.5], ["Mg", 0.1839, 0.7036, 0.5], ["Mg", 0.2964, 0.4803, 0.5], ["Mg", 0.5197, 0.8161, 0.5], ["Mg", 0.7036, 0.1839, 0.5], ["Mg", 0.4803, 0.2964, 0.5], ["Mg", 0.8161, 0.5197, 0.5], ["Cu", 0.0, 0.0, 0.0], ["Cu", 0.3333, 0.6667, 0.0], ["Cu", 0.6667, 0.3333, 0.0]]}, "notes_on_the_results": {"doubts": ["In HSE06 the program warned of a possible lower state, with a gap or unpaired spins, though true metals can get that warning too. None was searched for.", "In r²SCAN its ρλ differs 3.7-fold between directions, so a polycrystal's Hall coefficient can lie far from this mean."]}, "run_times": ["r²SCAN relaxation of the crystal, with a search for lower electronic states, in our DFT code (18 atoms): 432 s on 32 vCPUs (AMD EPYC 9755).", "r²SCAN Fermi sheets at 295 K, with their orbits in a magnetic field, in our DFT code, in which at least one calculation stopped for want of memory: 196 s on 16 vCPUs (AMD EPYC).", "r²SCAN Fermi sheets at 295 K, with their orbits in a magnetic field, in our DFT code (18 atoms): 90 s on 16 vCPUs (AMD EPYC).", "r²SCAN Fermi sheets at 0 K, with their orbits in a magnetic field, in our DFT code, 2 runs (18 atoms): 141 to 171 s each on 16 vCPUs (Intel Xeon).", "PBEsol Fermi sheets at 295 K, with their orbits in a magnetic field, in our DFT code, in which at least one calculation stopped for want of memory: 141 s on 16 vCPUs (AMD EPYC).", "PBEsol Fermi sheets at 295 K, with their orbits in a magnetic field, in our DFT code (18 atoms): 104 s on 16 vCPUs (Intel Xeon).", "LAK Fermi sheets at 295 K, with their orbits in a magnetic field, in our DFT code, in which at least one calculation stopped for want of memory: 220 s on 16 vCPUs (AMD EPYC 9755).", "LAK Fermi sheets at 295 K, with their orbits in a magnetic field, in our DFT code (18 atoms): 91 s on 16 vCPUs (AMD EPYC).", "HSE06 Fermi sheets at 295 K, with their orbits in a magnetic field, in our DFT code, in which at least one calculation stopped for want of memory: 318 s on 16 vCPUs (AMD EPYC).", "HSE06 Fermi sheets at 295 K, with their orbits in a magnetic field, in our DFT code (18 atoms): 121 s on 16 vCPUs (Intel Xeon).", "r²SCAN with spin–orbit coupling Fermi sheets at 295 K, with their orbits in a magnetic field, in our DFT code, in which at least one calculation stopped for want of memory: 290 s on 16 vCPUs (AMD EPYC).", "r²SCAN with spin–orbit coupling Fermi sheets at 295 K, with their orbits in a magnetic field, in our DFT code (18 atoms): 218 s on 16 vCPUs (Intel Xeon).", "r²SCAN Fermi sheets at 295 K, for the sum over their triangles, in our DFT code (18 atoms): 533 s on 16 vCPUs (Intel Xeon).", "PBEsol Fermi sheets at 295 K, for the sum over their triangles, in our DFT code (18 atoms): 143 s on 16 vCPUs (Intel Xeon).", "LAK Fermi sheets at 295 K, for the sum over their triangles, in our DFT code (18 atoms): 89 s on 16 vCPUs (Intel Xeon).", "HSE06 Fermi sheets at 295 K, for the sum over their triangles, in our DFT code (18 atoms): 176 s on 16 vCPUs (AMD EPYC).", "r²SCAN with spin–orbit coupling Fermi sheets at 295 K, for the sum over their triangles, in our DFT code, in which at least one calculation stopped for want of memory: 166 s on 16 vCPUs (AMD EPYC).", "r²SCAN with spin–orbit coupling Fermi sheets at 295 K, for the sum over their triangles, in our DFT code (18 atoms): 226 s on 32 vCPUs (Intel Xeon)."]}